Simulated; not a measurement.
{"formula": "Cr2Pd4Au3", "space_group": "C2/m", "property": "Mössbauer parameters", "of": {"nucleus": "197Au"}, "method": {"name": "r²SCAN", "program": "dft", "known_error": "Those of linear gold(I) were 11 to 38% too small, and those of square-planar gold(III) up to 1.9 mm/s off, most of all where the measured one is near zero. These runs use the DFT code's usual PAW data, as the ground state did."}, "notes": ["The hyperfine field rests on the calculated magnetic order, leaves out its orbital and dipolar parts, which can be as large, and isn't given as a value. It has hardly been tested at this nucleus, and may be several times off.", "Spin–orbit coupling is left out, which can move the gradients at and beside Au. In our tests it moved some heavy elements' by next to nothing, and Bi's in Bi₂Se₃ by over half.", "The gradients are those of the magnetic state, whose order, uneven filling of the orbitals or slight distortion can give a site a gradient or an asymmetry that the structure's symmetry forbids.", "The remaining notes are on the crystal's structure and ground state.", "r²SCAN puts the magnetic metals Cr, Fe and Co too low in energy beside many of their compounds, so one that has been made can seem unstable, most of all where that element is among its competing phases.", "A non-collinear magnetic order, of which none was calculated, may be lower.", "r²SCAN can give a metal moments that are too large, or that the real one lacks, and can choose the wrong order."], "caution": "Some of these results are doubtful; see the notes after them.", "structure": {"cell": {"a": 8.855, "b": 3.981, "c": 8.43, "beta": 107.72}, "sites": [["Cr", "4i", 0.3327, 0, 0.7813], ["Pd", "4i", -0.0005, 0, 0.6708], ["Pd", "4i", 0.3325, 0, 0.1101], ["Au", "2a", 0, 0, 0], ["Au", "4i", 0.3331, 0, 0.4423]], "relaxed_in": "r²SCAN", "starting_structure": "a calculated one from the Alexandria database"}, "values": {"sites": {"Au1": {"isomer_shift_mm_per_s": null, "quadrupole_splitting_mm_per_s": -1.24, "Vzz_1e21_V_per_m2": -11.6, "asymmetry": 0.3, "Vzz_axis": "at 37° to its shortest bond (to Pd)", "contact_hyperfine_field_T": null}, "Au2": {"isomer_shift_mm_per_s": null, "quadrupole_splitting_mm_per_s": -0.46, "Vzz_1e21_V_per_m2": -4.23, "asymmetry": 0.33, "Vzz_axis": "at 63° to its shortest bond (to Pd)", "contact_hyperfine_field_T": null}}}, "ground_state": {"method": "r²SCAN", "program": "dft", "energy_above_hull_meV_per_atom": 2, "magnetic_order": "antiferromagnetic"}, "notes_on_the_results": {"notes": ["The parameters are for atoms at rest. Velocities are for the γ ray of 77.3 keV. The splitting has the sign of eQVzz, for the ground level's tabulated quadrupole moment Q of +547 mb (Stone, IAEA, INDC(NDS)-0833, 2021). A site's number counts its element's sites in the structure's order.", "At Au1 the isomer shift comes out as +2.43 mm/s.", "At Au1 the calculation gives a contact hyperfine field of zero.", "At Au2 the isomer shift comes out as +1.60 mm/s.", "At Au2, a coarser mesh of k-points changes the quadrupole splitting by 0.03 mm/s.", "At Au2 the calculation gives a contact hyperfine field of size 8.8 T.", "By Löwdin's projections in the DFT code, Au1's d orbitals hold 9.70 electrons, and dxy + dx²−y² − (dxz + dyz)/2 − dz² is −0.01, with z along the axis of Vzz; Au2's d orbitals hold 9.72 electrons, and dxy + dx²−y² − (dxz + dyz)/2 − dz² is −0.01, with z along the axis of Vzz. These counts move charge from anions to cations, so they compare only between sites with like neighbours, and to about 0.03 electron. A positive imbalance makes Vzz more positive, but uneven p orbitals, which aren't counted, often outweigh it.", "The isomer shift is against a source in Pt, from the density at the nucleus by a straight line that is fitted to the measured shifts of 12 sites. It misses those by nearly a fifth of their range, so the shift isn't given as a value."]}, "run_times": {"this_property": ["r²SCAN single point with electric field gradients (36 atoms, 180 k-points, spin-polarised): 3.7 min on 16 vCPUs (Intel Xeon).", "r²SCAN single point with electric field gradients on a coarser k-mesh as a check (36 atoms, 90 k-points, spin-polarised): 2.3 min on 16 vCPUs (Intel Xeon).", "r²SCAN single point (36 atoms, 160 k-points, spin-polarised): 4.1 min on 16 vCPUs (AMD EPYC).", "Together these used 2.7 vCPU-hours."]}}